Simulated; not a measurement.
{"film": "amorphous In–Ga oxide (In:Ga = 1:2)", "defect": "an added O₂ molecule", "series": "O₂ molecules in amorphous In–Ga oxide (In:Ga = 1:2), from site to site", "method": "Plane-wave PAW DFT in our DFT code, at the one k-point (¼, ¼, ¼) and at the film's own fixed lattice. r²SCAN found the structures, with the middle of a smooth cutoff at 330 eV in the searches and then at 540 eV. HSE06, DD-PBE0 and HISS are single points at those structures, at 510 eV. DD-PBE0 has 1/ε∞ = 0.284 of exact exchange, by the film's calculated ε∞, and HISS is a double range-separated hybrid. An even number of electrons was relaxed without spin, and then tested for a lower magnetic state in r²SCAN, but not in the hybrids. \"HSE06, relaxed\" is no single point, but has each structure converged again in HSE06. At each charge DFT relaxed starting structures about the site. Where a first round of those gave a form of the wanted sort, with an even number of electrons, a learned potential proposed more. The lowest form of that sort was taken, which needn't be the lowest in the cell. Where hops were searched, it then settled, step by step, into any lower minimum that it reaches with its charge kept, either over less than 0.2 eV or, if that minimum is no hop away, by a way no higher than its lowest hop. The film wasn't annealed about it. The two added O stay bonded: as a molecule at 0, a superoxide at −1 and a peroxide at −2. Unlike other even forms, the molecule was relaxed with spin, as a triplet, and has to keep at least 1.4 of its spin of 2 on its own atoms. Two separate added O may lie lower, and so may the charge −4, as two oxide ions. The first starts lay within about 3.5 Å of the chosen O, and were followed wherever they relaxed to. No dispersion correction was added, which would lower a molecule's energy in the film. Its turning and rattling are treated as harmonic vibrations, which is crude in a wide void. A formation energy has the Fermi level at the same method's conduction edge, counts O from ½O₂ at rest, and has Kumagai and Oba's correction for a charge's images. A level (q/q′) is the Fermi level at which those charges' lowest forms tie. Unless they say otherwise, levels are counted from the same method's conduction edge in the perfect cell, with its atoms at rest, so a positive one is in the band. The valence edge is that cell's highest filled level, and a level under it means that the holes would rather be in the band. Two charges' forms may lie at different places, and what is calculated from both then includes the energy of that move. The edges are from a 2×2×2 mesh through Γ. Electrons that spread over more than a quarter of the atoms are the band's, and give no value. Atoms' charges and spins, lengths and harmonic wavenumbers are r²SCAN's, the last with all but the defect's own atoms held. A free energy adds the ideal gases, those atoms' modes and an O₂'s spin states, less the chosen O's three modes for each O of the film that those atoms include or replace, and no other change in the film's vibrations or edges. To see whether the glass itself had relaxed, each of r²SCAN's forms was undone and relaxed, which can miss a gain. A form one hop away wasn't, and may include one. It's the end of a hop that was recorded, and others may end lower. In, Ga and Zn count as bonded to O, F or N within 2.65, 2.35 and 2.5 Å, and to Cl within 0.35 more. Two anions are bonded within 2.1 Å, or 2.3 with Cl. A metal's count of O leaves out an added O₂. Its bond to O is broken or made if it passes that length by 0.15 Å on both sides. Coordinates are in Å from the middle of the defect's anions, or from the O that has most of a lone hole, as are a form's distances to the chosen site and to other forms. The film's change leaves out any atom that is added or taken out, with its bonds.", "film's_making": "The film is modelled by 8 cubic, periodic and stoichiometric cells of 180 atoms, with no surface and no hydrogen of their own. A learned potential cooled each from a melt, at 10 K/ps from 1,900 to 700 K, at no pressure. r²SCAN relaxed the cells to zero pressure, though a cube keeps a shear stress of about 1 GPa, and aged them: it put a vacancy (neutral, and +2) or a proton at each O, or a hydride beside each metal atom, relaxed, undid that and relaxed again, and kept any form that was over 0.04 eV lower with no O–O or metal–metal bond. A wider search can still find lower ones. A sputtered or ALD film isn't made so, and its structure may differ.", "known_errors": "At 30 sites of ten such defects in three compositions, r²SCAN's search was repeated with up to twice the starts and other random shakes. Of their 55 forms, 51 kept their energy within 0.05 eV. The other four differed by 0.3 to 0.5 eV (20 to 35% of r²SCAN's mean gap), two each way, so a search can miss a lower form. In cells four times as large, relaxed again in r²SCAN at the lower cutoff and with no new search, 55 formation energies moved by 0.13 eV, and 39 levels by 0.12 (root mean squares; both about 9% of that gap). Those of charged added O, of two holes and of two trapped electrons moved by up to 0.5. At the same structures, 16 r²SCAN levels differed in VASP by 0.04 eV, and 47 formation energies by 0.08 (root mean squares; 3 and 6% of that gap). From each method's conduction edge, 27 two-electron levels of added O, and of N, F or Cl in an O's place, lay on average 0.60 eV higher in r²SCAN than in the RPA with G₀W₀'s edge, and 0.42 higher in HSE06 (20 and 14% of G₀W₀'s gap). DD-PBE0's and HISS's differed from the RPA's by 2 and 4% of it (root mean squares).", "lab_check": "No energy or level of this defect in an amorphous film was compared with a measurement, so those and their trends with composition are unchecked. We found no sound measured energy of a peroxide of In, Ga or Zn. In crystals, the enthalpies of making Li₂O₂, SrO₂ and BaO₂ from their metals' oxides and O₂ were compared with measured ones, at 298 K and with r²SCAN's harmonic modes. HSE06's were too high by 0.29 eV for each added O (a root mean square; 49% of their size), which misses our bar of 0.2 eV, DD-PBE0's by 49%, HISS's by 41% and r²SCAN's by 27%. HSE06's changes between metals were off by 17% of the measured changes, within our bar of 50%. HSE06's gap of amorphous InGaZnO₄ is 21% under measured ones, and DD-PBE0's and HISS's are 8 to 9% over.", "cell": {"atoms": "In24 Ga48 O108", "side_Å": 13.04, "film's_density_g/cm³": 5.82}, "site": "cell 5, site 112, an O that was chosen beside its cell's widest void", "cell's_gap_eV": {"r²SCAN": 1.83, "HSE06": 2.89, "DD-PBE0": 3.92, "HISS": 3.87, "HSE06, relaxed": 2.94}, "calculated_static_permittivity_in_the_correction": 12.8, "charges": [{"charge": "0", "starting_structures": "28, of which 2 shared their charge with a band, or had another spin on the molecule", "it_is": "a triplet O₂ molecule", "bonds": ["O–O at 1.215 Å"], "its_anions": [{"atom": "O", "its_metals_(and_how_many_O_each_has)": "Ga at 2.26 Å (5 O)", "Bader_charge_e": -0.11, "spin": 0.85}, {"atom": "O", "its_metals_(and_how_many_O_each_has)": "none", "Bader_charge_e": -0.07, "spin": 0.88}], "from_the_chosen_site_Å": 2.32, "film's_change": {"furthest_move": "In by 0.51 Å", "move_over_0.5_Å": "1 In", "bonds_made": "1 In–O"}, "atoms_within_3.5_Å_xyz": "O -0.42 -0.41 0.16; O 0.42 0.41 -0.16; Ga 0.33 -1.26 2.11; O 0.81 -1.65 -1.77; O -1.90 1.76 0.04; O 1.71 -1.99 1.04; O -1.78 -0.34 -2.16; Ga -0.10 -0.33 -2.82; O -0.81 0.16 2.77; Ga 2.37 -0.62 -1.63; O 1.80 0.16 2.36; Ga -2.88 0.36 -0.67; O 1.50 2.61 0.24; O 1.46 0.69 -2.55; O -1.30 -2.32 1.60; Ga -1.98 1.42 1.94; O 3.19 0.25 -0.24; In -0.47 3.12 -0.65", "its_own_atoms'_wavenumbers_cm⁻¹": [1485, 271, 245, 199, 164, 147], "formation_energy_eV": {"r²SCAN": 1.31, "HSE06": 1.85, "DD-PBE0": 1.83, "HISS": 1.8, "HSE06, relaxed": 1.83}, "to_add_for_a_free_energy_eV": {"against": "0.2 bar of O₂", "100 °C": 0.68, "250 °C": 0.92}}, {"charge": "−1", "starting_structures": "14", "it_is": "a superoxide ion", "bonds": ["O–O at 1.318 Å"], "its_anions": [{"atom": "O", "its_metals_(and_how_many_O_each_has)": "Ga at 2.00 Å (5 O)", "Bader_charge_e": -0.45, "spin": 0.4}, {"atom": "O", "its_metals_(and_how_many_O_each_has)": "none", "Bader_charge_e": -0.39, "spin": 0.46}], "from_the_chosen_site_Å": 2.19, "film's_change": {"furthest_move": "O by 0.45 Å", "bonds_made": "1 In–O"}, "its_own_atoms'_wavenumbers_cm⁻¹": [1184, 485, 309, 263, 251, 210], "highest_filled_Kohn–Sham_level,_where_it's_over_the_valence_edge_and_lies_at_the_defect,_from_the_conduction_edge_eV": {"r²SCAN": -1.17, "HSE06": -2.4, "DD-PBE0": -3.47, "HISS": -3.53, "HSE06, relaxed": -2.19}, "formation_energy_eV": {"r²SCAN": 0.27, "HSE06": 0.59, "DD-PBE0": 0.13, "HISS": 0.11, "HSE06, relaxed": 0.54}, "of_which_the_images'_correction_in_r²SCAN_eV": 0.09, "to_add_for_a_free_energy_eV": {"against": "0.2 bar of O₂", "100 °C": 0.74}}, {"charge": "−2", "starting_structures": "40", "it_is": "a peroxide ion", "bonds": ["O–O at 1.463 Å"], "its_anions": [{"atom": "O", "its_metals_(and_how_many_O_each_has)": "Ga at 1.97 Å (5 O), Ga at 2.22 Å (5 O)", "Bader_charge_e": -0.74}, {"atom": "O", "its_metals_(and_how_many_O_each_has)": "Ga at 2.05 Å (4 O), In at 2.35 Å (5 O)", "Bader_charge_e": -0.71}], "from_the_chosen_site_Å": 2.0, "film's_change": {"furthest_move": "O by 0.60 Å", "move_over_0.5_Å": "2 O", "bonds_made": "1 In–O"}, "atoms_within_3.5_Å_xyz": "O -0.41 -0.41 0.45; O 0.41 0.41 -0.45; Ga 0.20 -0.38 -2.33; Ga 0.43 -1.27 2.01; Ga -2.41 0.09 -0.37; O -1.90 1.75 0.33; O -1.61 -0.54 -2.02; O 1.10 -1.88 -1.51; In -0.15 2.69 -0.36; Ga 2.57 -0.78 -1.23; Ga -1.71 1.20 2.17; O -0.57 -0.01 3.07; O 1.97 -2.12 1.22; O 1.86 2.49 0.56; O 1.96 0.42 -2.48; O -1.09 -2.54 1.80; O 2.06 0.02 2.60; O -2.97 -0.23 1.68", "its_own_atoms'_wavenumbers_cm⁻¹": [907, 504, 440, 336, 296, 236], "highest_filled_Kohn–Sham_level,_where_it's_over_the_valence_edge_and_lies_at_the_defect,_from_the_conduction_edge_eV": {"r²SCAN": -0.69, "HSE06": -1.8, "DD-PBE0": -2.85, "HISS": -2.83, "HSE06, relaxed": -1.75}, "formation_energy_eV": {"r²SCAN": 0.01, "HSE06": 0.15, "DD-PBE0": -0.73, "HISS": -0.72, "HSE06, relaxed": 0.06}, "of_which_the_images'_correction_in_r²SCAN_eV": 0.39, "to_add_for_a_free_energy_eV": {"against": "0.2 bar of O₂", "100 °C": 0.77}}], "between_the_charges'_forms_in_r²SCAN_Å": {"0 and −1": 0.1, "0 and −2": 0.4, "−1 and −2": 0.3}, "levels_from_the_conduction_edge_eV": {"(0/−2)": {"r²SCAN": -0.65, "HSE06": -0.85, "DD-PBE0": -1.28, "HISS": -1.26, "HSE06, relaxed": -0.89}, "(0/−1)": {"r²SCAN": -1.03, "HSE06": -1.27, "DD-PBE0": -1.7, "HISS": -1.69, "HSE06, relaxed": -1.3}, "(−1/−2)": {"r²SCAN": -0.26, "HSE06": -0.44, "DD-PBE0": -0.86, "HISS": -0.83, "HSE06, relaxed": -0.47}}, "correlation_energy_U,_the_second_electron's_level_less_the_first's_eV": {"r²SCAN": 0.78, "HSE06": 0.83, "DD-PBE0": 0.83, "HISS": 0.86, "HSE06, relaxed": 0.83}, "stablest_of_these_charges_at_the_conduction_edge,_before_any_hop": {"r²SCAN": "−2", "HSE06": "−2", "DD-PBE0": "−2", "HISS": "−2", "HSE06, relaxed": "−2"}, "those_methods_agree_on_it": true, "note_on_the_runs": "A run of rough relaxations has up to four, with the time of all and the steps of the longest.", "run_times": ["rough r²SCAN relaxations of a search, in our DFT code, 7 runs (182 atoms): 810 to 2,176 s each on 8 vCPUs (AMD EPYC, AMD EPYC 9755, Intel Xeon).", "rough r²SCAN relaxations of a search, in our DFT code, 28 runs (180 to 182 atoms): 89 to 1,890 s each on 4 vCPUs (AMD EPYC, Intel Xeon).", "relaxations with a learned potential, and not DFT, 2 runs (182 atoms): 5 to 7 s each on one shared H100.", "r²SCAN relaxation and single point, in our DFT code (182 atoms): 550 s on 16 vCPUs (AMD EPYC).", "single points in HSE06, DD-PBE0, HISS, with the search for lower states, in our DFT code, 4 runs (180 to 182 atoms): 38 to 253 s each on one H100.", "HSE06 relaxation and single point, in our DFT code, 4 runs (180 to 182 atoms): 24 to 79 s each on one H100.", "r²SCAN force constants by finite differences, in our DFT code, 4 runs (180 to 182 atoms): 735 to 1,104 s each on 8 vCPUs (AMD EPYC, Intel Xeon).", "r²SCAN relaxation and single point, in our DFT code, 3 runs (180 to 182 atoms): 277 to 425 s each on 8 vCPUs (AMD EPYC, Intel Xeon).", "the molecule O₂ in each method, in our DFT code (2 atoms): 44 s on one H200.", "single points in r²SCAN, HSE06, DD-PBE0, HISS, with the search for lower states, in our DFT code (180 atoms): 138 s on one H100.", "single points in HSE06, with the search for lower states, in our DFT code (180 atoms): 41 s on one H100."]}